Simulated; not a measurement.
{"formula": "Sc5Ru4Cd", "space_group": "P4/mmm", "property": "orbital make-up of the electronic states", "method": {"name": "r²SCAN, with Löwdin's projections of the states", "program": "our DFT code", "known_error": "In our tests on 61 crystals, our DFT code and VASP agreed within 0.05 eV on a centre and 1 point on a share nine times in ten, but another choice of orbitals often changes a share by 10 to 60% of itself, and typically moves a centre by 0.1 eV, or by 0.3 for an early metal's d and 0.7 for a metal's p."}, "notes": ["Our DFT code projects the states on free atoms' orbitals, made orthogonal by Löwdin's method, and our own script averages over energy, so counts and shares are approximate.", "A shell's centre is the mean energy of the middle 80% of its filled states, over all its element's atoms, and its marks are the means around their 10% and 90% points. Its count includes its share of the bonds, so a formally empty shell has one too.", "In our tests against measurement (in arXiv:1505.05245 and arXiv:2007.11150), r²SCAN put the d states of Zn and Cd 1.6 to 3.2 eV too high.", "Energies are from the Fermi level, and states are counted down to −12 eV, or −17 for Sc 3d and Cd 4d. A shell may have gaps between its marks, so its centre is a mean and needn't be a level. Weight in a distant band can pull a mark far out, and the centre too.", "Densities of states are of both spins, and are converged to about 5%, except beside narrow peaks and in dips. Those at the Fermi level are averaged over about 0.1 eV, so beside a steep edge they take in its tail.", "The rest of the states lies in shells that aren't named, such as most elements' outer s, or in no orbital, as between the atoms. Most metals' empty p shells aren't projected on, so their neighbours' counts and shares take in part of that weight.", "The d shell of Sc is wide enough to take in part of the neighbours' states, so its weight in the filled states and at the Fermi level can be too high."], "structure": {"cell": {"a": 3.224, "c": 16.777}, "sites": [["Sc", "1a", 0, 0, 0], ["Sc", "2g", 0, 0, 0.1878], ["Sc", "2g", 0, 0, 0.373], ["Ru", "2h", 0.5, 0.5, 0.0956], ["Ru", "2h", 0.5, 0.5, 0.2873], ["Cd", "1d", 0.5, 0.5, 0.5]], "relaxed_in": "r²SCAN", "starting_structure": "a calculated one from the Open Quantum Materials Database"}, "values": {"filled_shells": {"Sc 3d": {"electrons_per_atom": 1.8, "centre_eV": -1.83, "lower_mark_eV": -3.3, "upper_mark_eV": -0.4}, "Ru 4d": {"electrons_per_atom": 7.6, "centre_eV": -1.8, "lower_mark_eV": -3.1, "upper_mark_eV": -0.6}, "Cd 4d": {"electrons_per_atom": 9.9, "centre_eV": -9.08, "lower_mark_eV": -9.3, "upper_mark_eV": -8.8}}, "states_at_the_fermi_level_per_eV_per_atom": 0.57, "mean_states_per_eV_per_atom_in_ranges_from_the_fermi_level": {"−1.5 to 0 eV": 1.17, "−0.3 to 0 eV": 0.61, "0 to 0.3 eV": 0.59, "0 to 1.5 eV": 0.4}, "shares_at_the_fermi_level_percent": {"Sc 3d": 42, "Ru 4d": 27, "the rest": 30}, "states_at_the_fermi_level_per_eV_per_atom_of_its_element": {"Sc 3d": 0.48, "Ru 4d": 0.38, "Cd 4d": 0.012}}, "ground_state": {"method": "r²SCAN", "program": "our DFT code", "energy_above_hull_meV_per_atom": 0, "magnetic_order": "none"}, "notes_on_the_results": {"notes": ["Within 1.5 eV of the Fermi level the density of states, per eV and atom and averaged over about 0.1 eV, is highest (1.61) at −0.95 eV. Within 1.5 eV of the Fermi level it is lowest (0.22) at +0.70 eV."]}, "run_times": {"this_property": ["Our DFT code, r²SCAN single point with density of states (10 atoms, 363 k-points, 1,600-point k-mesh for the density of states): 20 s on 16 vCPUs (Intel Xeon)."]}}